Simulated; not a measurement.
{"formula": "TbMnO3", "space_group": "Pnma", "property": "refractive index and optical absorption", "method": {"name": "r²SCAN+U by independent particles, moved to HSE06's gap, without excitons, local fields, phonons or spin–orbit coupling", "program": "our DFT code", "known_error": "We have no test on magnets or with 4f electrons held in the core, and in our tests on 54 other crystals with direct gaps over 1.2 eV, it missed the refractive index measured below the gap by 3% on average."}, "notes": ["HSE06 can hold up moments and open a false gap in a compound that is really a metal, as many with one d electron or a mixed valence are.", "The onsets share the error of HSE06's gap. In our tests on 44 magnetic insulators of 3d metals, HSE06 missed the measured gap, mostly an edge of absorption, by 0.7 eV on average, and was usually too wide.", "Coordinates of k are in the reciprocal axes of the conventional cell.", "The remaining notes are on the crystal's structure and ground state.", "Tb is calculated as trivalent, with its 4f electrons held in the core, so their moment and levels are left out. Its PAW file is pslibrary's, regenerated with an added f projector that was set by agreement with VASP.", "Tb's filled 4f level can really lie above the anions' bands, and narrow the gap greatly.", "In our tests on oxides, the gap in r²SCAN with a U missed measured ones by 0.5 eV on average, and was about as often too wide as too narrow.", "r²SCAN+U can choose the wrong magnetic order, or give one to a crystal that really has none."], "caution": "Some of these results are doubtful; see the notes after them.", "values": {"refractive_index_at_long_wavelengths": 2.24, "electronic_permittivity": 5.02, "refractive_index_at_589_nm": 2.39, "refractive_index_at_589_nm_by_polarisation": {"along a": 2.4, "along b": 2.29, "along c": 2.5}, "birefringence_at_long_wavelengths": 0.127, "birefringence_at_589_nm": 0.213, "abbe_number": null, "onset_of_direct_absorption_at_1_per_μm_eV": 2.67, "onset_above_band_gap_eV": 0.78, "onset_of_direct_absorption_at_10_per_μm_eV": 2.94, "direct_absorption_at_589_nm_per_μm": 0.018, "efficiency_of_an_ideal_solar_cell_0.5_μm_thick_by_direct_absorption_percent": 6.7}, "measured": ["The measured electronic permittivity is 5.07, along a, at 5 K and 300 K, by infrared reflectivity, on a single crystal (Schleck et al., arXiv:1007.4578, 2010). In this crystal's measurements the axes have been renamed where needed, so that they should be the calculated cell's. The papers may name them otherwise.", "The measured electronic permittivity is 5.37, along b, at 5 K and 300 K, by infrared reflectivity, on a single crystal (Schleck et al., arXiv:1007.4578, 2010). In this crystal's measurements the axes have been renamed where needed, so that they should be the calculated cell's. The papers may name them otherwise.", "The measured electronic permittivity is 5.73, along c, at 5 K and 300 K, by infrared reflectivity, on a single crystal (Schleck et al., arXiv:1007.4578, 2010). In this crystal's measurements the axes have been renamed where needed, so that they should be the calculated cell's. The papers may name them otherwise.", "Measured: electronic permittivity 5.4 (orthorhombic perovskite, single crystal, along c, fit to infrared reflectivity).", "Measured: electronic permittivity 5.7 (single crystal, along b, ellipsometry at 23-42 K)."], "structure": {"cell": {"a": 5.844, "b": 7.405, "c": 5.286}, "sites": [["Tb", "4c", 0.0831, 0.25, 0.4817], ["Mn", "4a", 0, 0, 0], ["O", "4c", 0.4632, 0.25, 0.6119], ["O", "8d", 0.1743, 0.5534, 0.7029]], "relaxed_in": "r²SCAN+U (U = 1.7 eV on Mn)", "starting_structure": "a measured one from the Crystallography Open Database"}, "ground_state": {"method": "r²SCAN+U", "program": "our DFT code", "energy_above_hull_meV_per_atom": 0, "magnetic_order_without_4f_moments": "ferromagnetic"}, "notes_on_the_results": {"notes": ["Every transition is moved up by 1.38 eV, which makes the least direct gap 1.89 eV, as in HSE06. That is also its band gap.", "The transition across r²SCAN+U's least direct gap, at a point near k = (0, 0, 0.2), is forbidden or nearly so: its Kane energy 2|p|²/m is under 0.01 eV. No transition at that point up to 3.0 eV higher has a mean Kane energy of 1 eV.", "Direct absorption that is under 1 per μm, but can still matter in a thick piece, begins at the least direct gap of 1.89 eV.", "Some polarisation reaches 1 per μm at 2.66 eV, and at 2.95 eV all of them do, a spread of 0.30 eV. By axis, it is first reached at 2.66 eV along a, 2.95 eV along b and 2.68 eV along c.", "Up to 9 eV, the mean ε₂, smoothed, has peaks of 4.3 at 3.5 eV and 3.7 at 6.9 eV.", "Light of 589 nm lies above the direct gap, so the index there is the real part of a complex one, which we haven't tested and which can change fast with the wavelength. The mean index rises by 0.2071 from 656 to 486 nm, for an Abbe number of 6.7, which doesn't count, since the crystal absorbs at or near those wavelengths.", "Sunlight (AM1.5G) offers 17.2 mA/cm² above the band gap of 1.89 eV, of which a film 500 nm thick on a mirror, with no reflection at its front, absorbs 4.7. With only the radiative loss of a perfect absorber with that gap, a film's efficiency would be 6.7%. That is as uncertain as the absorption near the edge.", "The shift exceeds the gap that it corrects, so the strength of the absorption near the edge is uncertain. Where that absorption is strong, the index is uncertain too, even at long wavelengths. In a magnet one shift for all transitions is crude, and those within an ion's own shell, which colour many such crystals, are missing. The 4f electrons of Tb are held in the core, so every transition from or to them is missing, and the real crystal can absorb light below these onsets.", "The remaining notes are on the crystal's structure and ground state.", "The gap depends on the magnetic order: on the k-points of the final runs in r²SCAN+U, an order with opposed spins at +4.1 meV per Mn has a gap about 0.9 eV wider than the given order's."]}, "run_times": {"this_property": ["Our DFT code, HSE06 single point with band energies (20 atoms, 36 k-points, bands at 7 k-points, spin-polarised): 6.8 min on 16 vCPUs (AMD EPYC).", "Our DFT code, r²SCAN+U single point with independent-particle optics, 2 runs (20 atoms, 192 k-points, spin-polarised): 50 s (1 k-point for the optics, 66 empty bands) and 16 min (93 empty bands) on 16 vCPUs (AMD EPYC).", "Together these used 6.2 vCPU-hours."]}}